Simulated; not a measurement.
{"formula": "Sc3SnN", "space_group": "Cmmm", "property": "electric field gradients and quadrupole couplings", "method": {"name": "r²SCAN", "program": "dft", "known_error": "In our tests on 74 crystals, 83 quadrupole couplings of various elements lay typically 10% from the measured ones, and within 25% four times in five, though small ones can be far off."}, "notes": ["The gradients are for atoms at rest. Vzz is the tensor's principal value of largest size. A coupling is the size of eQVzz/h, for the isotope's tabulated quadrupole moment Q (Stone, IAEA, INDC(NDS)-0833, 2021). A site's number counts its element's sites in the structure's order.", "Spin–orbit coupling is left out, which can move the gradients at and beside Sn. In our tests it moved some heavy elements' by next to nothing, and Bi's in Bi₂Se₃ by over half."], "caution": "Some of these results are doubtful; see the notes after them.", "structure": {"cell": {"a": 6.253, "b": 13.197, "c": 4.356}, "sites": [["Sc", "4e", 0.25, 0.25, 0], ["Sc", "4g", 0.2373, 0, 0], ["Sc", "4j", 0, 0.1289, 0.5], ["Sn", "4j", 0, 0.3679, 0.5], ["N", "4i", 0, 0.128, 0]], "relaxed_in": "r²SCAN", "starting_structure": "a calculated one from the Alexandria database"}, "values": {"sites": {"Sc1": {"Vzz_1e21_V_per_m2": -7.14, "asymmetry": 0.04, "Vzz_axis": "towards a neighbouring N", "isotope": "45Sc", "quadrupole_coupling_size_MHz": 38.0, "highest_NQR_line_MHz": 8.13}, "Sc2": {"Vzz_1e21_V_per_m2": 2.52, "asymmetry": 0.4, "Vzz_axis": "along c", "isotope": "45Sc", "quadrupole_coupling_size_MHz": 13.4, "highest_NQR_line_MHz": 2.83}, "Sc3": {"Vzz_1e21_V_per_m2": -8.15, "asymmetry": 0.52, "Vzz_axis": "along c (towards a neighbouring N)", "isotope": "45Sc", "quadrupole_coupling_size_MHz": 43.4, "highest_NQR_line_MHz": 9.03}, "Sn": {"Vzz_1e21_V_per_m2": 6.94, "asymmetry": 0.4}, "N": {"Vzz_1e21_V_per_m2": -1.53, "asymmetry": 0.06, "isotope": "14N", "quadrupole_coupling_size_MHz": 0.755, "highest_NQR_line_MHz": 0.577}}}, "ground_state": {"method": "r²SCAN", "program": "dft", "energy_above_hull_meV_per_atom": 35, "magnetic_order": "none"}, "notes_on_the_results": {"notes": ["At Sn and N, a coarser mesh of k-points may change the gradient by up to a quarter, or by 0.04 × 10²¹ V/m² where it is small.", "The remaining notes are on the crystal's structure and ground state.", "The crystal lies 35 meV per atom above another structure of this formula, one from OQMD in space group Pm-3m."]}, "run_times": {"this_property": ["r²SCAN single point with electric field gradients, 2 runs (10 atoms): 10 s (1,080 k-points) and 15 s (2,240 k-points) on 16 vCPUs (AMD EPYC)."]}}